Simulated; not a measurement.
{"formula": "LiBaMnS3", "space_group": "P2_1/m", "property": "electric field gradients and quadrupole couplings", "method": {"name": "r²SCAN", "program": "dft", "known_error": "In our tests on 74 crystals, none a known magnet or with a U, 83 quadrupole couplings lay typically 10% from the measured ones, but small ones can be far off, and in four salts with nearly degenerate d orbitals Fe's Mössbauer splittings were mostly 1.6 to 3 times too large."}, "notes": ["The gradients are for atoms at rest. Vzz is the tensor's principal value of largest size. A coupling is the size of eQVzz/h, for the isotope's tabulated quadrupole moment Q (Stone, IAEA, INDC(NDS)-0833, 2021). A site's number counts its element's sites in the structure's order.", "The gradients are those of the magnetic state, whose order, uneven filling of the orbitals or slight distortion can give a site a gradient or an asymmetry that the structure's symmetry forbids. Where it makes a site's atoms differ, the largest is given. An NQR line leaves out the hyperfine field of that order, which would split it.", "The remaining notes are on the crystal's structure and ground state.", "r²SCAN can choose the wrong magnetic order, or give one to a crystal that really has none."], "caution": "The crystal's structure or ground state is in some doubt; see the notes after the results.", "structure": {"cell": {"a": 6.532, "b": 6.497, "c": 6.899, "beta": 117.03}, "sites": [["Li", "2e", 0.0373, 0.25, 0.1401], ["Ba", "2e", 0.7169, 0.25, 0.5004], ["Mn", "2e", 0.4379, 0.25, 0.9073], ["S", "2e", 0.2111, 0.25, 0.5214], ["S", "4f", 0.2908, 0.0002, 0.0556]], "relaxed_in": "r²SCAN", "starting_structure": "a calculated one from the Alexandria database"}, "values": {"sites": {"Li": {"Vzz_1e21_V_per_m2": -0.058, "asymmetry": 0.76, "isotope": "7Li", "quadrupole_coupling_size_MHz": 0.056, "highest_NQR_line_MHz": 0.031}, "Ba": {"Vzz_1e21_V_per_m2": 10.6, "asymmetry": 0.12, "isotope": "137Ba", "quadrupole_coupling_size_MHz": 60.7, "highest_NQR_line_MHz": 30.4}, "Mn": {"Vzz_1e21_V_per_m2": -3.84, "asymmetry": 0.11, "Vzz_axis": "towards a neighbouring S", "isotope": "55Mn", "quadrupole_coupling_size_MHz": 30.7, "highest_NQR_line_MHz": 9.18}, "S1": {"Vzz_1e21_V_per_m2": 2.34, "asymmetry": 0.04, "isotope": "33S", "quadrupole_coupling_size_MHz": 3.93, "highest_NQR_line_MHz": 1.97}, "S2": {"Vzz_1e21_V_per_m2": -5.04, "asymmetry": 0.24, "isotope": "33S", "quadrupole_coupling_size_MHz": 8.46, "highest_NQR_line_MHz": 4.27}}}, "ground_state": {"method": "r²SCAN", "program": "dft", "energy_above_hull_meV_per_atom": 29, "magnetic_order": "antiferromagnetic"}, "notes_on_the_results": {"notes": ["By Löwdin's projections, Mn's d orbitals hold 5.41 electrons, and dxy + dx²−y² − (dxz + dyz)/2 − dz² is −0.25, with z along the axis of Vzz. These counts move charge from anions to cations, so they compare only between sites with like neighbours, and to about 0.03 electron. A positive imbalance makes Vzz more positive, but uneven p orbitals, which aren't counted, often outweigh it.", "The remaining notes are on the crystal's structure and ground state.", "The crystal's relaxation began in space group Cmcm with 12 atoms in the primitive cell, and didn't keep that symmetry.", "Without a U, the gap in r²SCAN of a compound with moments on an open d shell can be several times too narrow."]}, "run_times": {"this_property": ["r²SCAN single point with electric field gradients (24 atoms, 90 k-points, spin-polarised): 16 s on 16 vCPUs (AMD EPYC).", "r²SCAN single point (24 atoms, 90 k-points, spin-polarised): 52 s on 16 vCPUs (Intel Xeon).", "Together these used 18 vCPU-minutes."]}}